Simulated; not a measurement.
{"formula": "NH4CoPO4·H2O", "space_group": "Pmn2_1", "property": "band gap", "method": {"name": "HSE06, without phonons or spin–orbit coupling", "program": "dft", "known_error": "In our tests on 44 magnetic insulators of 3d metals, HSE06 missed the measured gap, mostly an edge of absorption, by 0.7 eV on average, and was usually too wide."}, "notes": ["Excitations within a partly filled d shell can absorb light far below this gap.", "Coordinates of k are in the reciprocal axes of the conventional cell.", "The remaining notes are on the crystal's structure and ground state.", "r²SCAN+U+rVV10 can choose the wrong magnetic order, or give one to a crystal that really has none."], "structure": {"cell": {"a": 5.592, "b": 8.73, "c": 4.752}, "sites": [["N", "2a", 0, 0.0269, 0], ["H", "2a", 0, 0.9615, 0.1844], ["H", "2a", 0, 0.9555, 0.8238], ["H", "4b", 0.1389, 0.3103, 0.4373], ["H", "4b", 0.1518, 0.0932, 0.9952], ["Co", "2a", 0, 0.4741, 0.8649], ["P", "2a", 0, 0.6929, 0.4379], ["O", "2a", 0, 0.2953, 0.5592], ["O", "2a", 0, 0.6656, 0.123], ["O", "2a", 0, 0.8662, 0.4977], ["O", "4b", 0.2199, 0.6169, 0.5856]], "relaxed_in": "r²SCAN+U+rVV10 (U = 2.3 eV on Co)", "starting_structure": "a measured one from the Crystallography Open Database"}, "values": {"band_gap_eV": 4.64, "gap_type": "direct", "valence_top_at": "zone-boundary point k = (0, 0.5, 0)", "conduction_bottom_at": "zone-boundary point k = (0, 0.5, 0)", "least_direct_gap_eV": 4.64, "sizes_of_the_largest_moments_within_atomic_spheres_μB": {"Co": 2.62}}, "ground_state": {"method": "r²SCAN+U+rVV10", "program": "dft", "energy_above_hull_meV_per_atom": 0, "band_gap_eV": 3.43, "magnetic_order": "antiferromagnetic"}, "run_times": {"this_property": ["HSE06 single point with band energies (28 atoms, 24 k-points, bands at 5 k-points, spin-polarised): 61 s on 16 vCPUs (AMD EPYC)."]}}